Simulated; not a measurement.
{"formula": "CuGaRhO4", "space_group": "P4_122", "property": "relaxed structure and formation energy", "method": {"name": "r²SCAN", "program": "dft", "known_error": "On oxides and halides in our tests, it missed measured formation enthalpies by 0.07 eV per atom and volumes by 1% on average. Its competing phases and elements may have used any of our builds. Put on one zero, their energies agreed within 0.13 meV per atom in nine of ten, but about one magnetic run in fifty ended in another state."}, "notes": ["A learned potential took the relaxation's first steps, and DFT finished it. No distortion of lower symmetry was looked for, except any that an order of spins or orbitals brings, so the crystal may be unstable against one.", "The hull is built from a list of measured and predicted phases of these elements, in the same method. Most of those were relaxed by a learned potential and then loosely by DFT, which in a few left the potential's cell as it was.", "In our tests the cohesive energies of 22 transition metals missed by 0.4 eV per atom on average, and a compound carries its elements' errors in proportion.", "A label such as O1 counts that element's sites, in the structure's order.", "The formation energy is relative to fcc Cu, α-Ga, fcc Rh and O₂ molecules.", "Our list of phases has no other structure of this formula, so none was compared.", "r²SCAN binds monovalent Cu in oxides too weakly against divalent Cu and the metal, by about 0.1 eV for each Cu atom in our test against measurement. So it makes Cu₂O unstable against CuO and Cu, though the real one is stable.", "Without a U, r²SCAN can turn an insulating oxide or halide with moments into a metal.", "r²SCAN can give a metal moments that are too large, or that the real one lacks, and can choose the wrong order."], "caution": "Some of these results are doubtful; see the notes after them.", "values": {"formation_energy_eV_per_atom": -1.262, "energy_above_hull_meV_per_atom": 31, "cohesive_energy_eV_per_atom": 4.62, "band_gap_eV": 0.0, "states_at_fermi_level_per_eV_per_atom": 0.1, "unenhanced_sommerfeld_coefficient_mJ_per_K2_per_mol_of_atoms": 0.23, "density_g_per_cm3": 6.75, "volume_Å3_per_atom": 10.55, "magnetic_order": "ferromagnetic", "kind_of_order_is_decided_in_this_method": false, "net_moment_μB_per_formula_unit": 1.0, "dimensions_of_bonding": 3, "is_polar": false, "nearest_neighbours_Å": {"Cu–O": 1.98, "Ga–O": 1.99, "Rh–O": 2.03}, "neighbours": {"Cu": "4 O (2 at 1.98 and 2 at 2.00 Å) [CuO₄ tetrahedron, angles 103 to 121°]", "Ga": "6 O (4 at 1.99 and 2 at 2.00 Å) [GaO₆ octahedron, angles 83 to 98°]", "Rh": "6 O (2 at 2.03 and 4 at 2.04 Å) [RhO₆ octahedron, angles 81 to 100°]", "O1": "2 Ga at 1.99 Å, 1 Cu at 2.00 Å and 1 Rh at 2.04 Å", "O2": "1 Cu at 1.98 Å, 1 Ga at 2.00 Å and 2 Rh at 2.03 and 2.04 Å"}, "shortest_distances_of_other_pairs_Å": {"Ga–Ga": 2.91, "Ga–Rh": 2.94, "Rh–Rh": 2.94, "Cu–Rh": 3.34, "Cu–Ga": 3.36, "Cu–Cu": 3.62}, "lowest_mixture_of_other_formulas": [{"formula": "GaRhO3", "space_group": "P6_3/mmc", "share_of_atoms": 0.714, "formation_energy_eV_per_atom": -1.503, "structure_is_from": "our own calculations"}, {"formula": "CuO", "space_group": "C2/c", "share_of_atoms": 0.286, "formation_energy_eV_per_atom": -0.771, "structure_is_from": "the Materials Project"}], "energy_above_that_mixture_meV_per_atom": 31}, "structure": {"cell": {"a": 6.092, "c": 7.958}, "sites": [["Cu", "4c", 0.252, 0.252, 0.375], ["Ga", "4a", 0, 0.2457, 0], ["Rh", "4b", 0.5, 0.2481, 0], ["O", "8d", 0.0314, 0.2455, 0.7511], ["O", "8d", 0.2445, 0.4641, 1.0037]], "relaxed_in": "r²SCAN", "before_relaxation": {"source": "a calculated one from the Open Quantum Materials Database", "space_group": "P4_122", "cell": {"a": 6.021, "c": 8.215}, "sites": [["Cu", "4c", 0.2465, 0.2465, 0.375], ["Ga", "4a", 0, 0.246, 0], ["Rh", "4b", 0.5, 0.2497, 0], ["O", "8d", 0.025, 0.2461, 0.7563], ["O", "8d", 0.2451, 0.4718, 0.9973]]}}, "notes_on_the_results": {"notes": ["The states at the Fermi level are averaged over about 0.1 eV. Its bands overlap so little that this average may be what gives it most of them, so they and the Sommerfeld coefficient are only rough.", "Through its 4 O, Cu shares corners with 6 Ga and 6 Rh. Through its 6 O, Ga shares edges with 2 Ga and 4 Rh, and corners with 6 Cu. Through its 6 O, Rh shares edges with 4 Ga and 2 Rh, and corners with 6 Cu.", "The magnetic order is undecided, since the lowest states are too close to rank with confidence.", "It has no gap, as the valence and conduction bands overlap, by at least 0.08 eV."]}, "run_times": {"relaxation_and_ground_state": ["The learned potential PET-MAD, first guess at the structure, which DFT may not use (28 atoms): 13 s on 4 vCPUs (AMD EPYC).", "r²SCAN single point, 2 runs (28 atoms): 23 s (96 k-points, light settings) and 41 s (36 k-points, spin-polarised) on 4 vCPUs (AMD EPYC).", "r²SCAN single point, 35 runs (spin-polarised): from 16 s (28 atoms, 96 k-points, light settings) to 91 s (28 atoms, 288 k-points) on 16 vCPUs (AMD EPYC), summing to 22 min.", "r²SCAN relaxation (28 atoms, 150 k-points, spin-polarised, 10 steps): 88 s on 16 vCPUs (AMD EPYC).", "r²SCAN single point with band energies, 5 runs (28 atoms, 288 k-points, spin-polarised): from 46 s (bands at 14 k-points) to 5.0 min (bands at 259 k-points) on 16 vCPUs, summing to 8.7 min.", "Together these used 8.5 vCPU-hours."]}}